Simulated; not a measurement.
{"formula": "Cd2OSe", "space_group": "I-42d", "property": "point defect", "of": {"defect": "O on Se's site"}, "method": {"name": "r²SCAN supercell at one k-point, searched from several starting structures in PBEsol, corrected for its size, and set against HSE06's band edges", "program": "VASP 6.6.1, with our DFT code for the band edges and the permittivity, and pydefect 0.10.1 for the correction", "known_error": "This sort of defect wasn't checked systematically, but donors' levels deeper than 0.1 eV were 0.4 eV from measured ones on average, and anion vacancies' 0.6 eV; formation energies were 0.5 eV off for Schottky and Frenkel pairs, nearly all in halides, and a like calculation of neutral oxygen vacancies was 0.8 eV off."}, "notes": ["Charges from +2 to −2 were calculated, in a supercell of 48 atoms whose images lie 10.4 Å apart. There, at one mean-value k-point, away from Γ, VASP relaxed 14 defect structures with PBEsol, and then, with r²SCAN, the best at each charge that the defect held. A relaxation stops, often at its first step in the second functional, once it is predicted to gain under 4 meV more in the first or 8 meV in the second, and that gain is counted. One that runs out of steps may have up to 50 meV left. The size correction (after Kumagai and Oba) uses a static permittivity of 12.2 to 12.7 by axis, from our DFT code's perturbation theory with r²SCAN. That functional gives this crystal a direct gap of only 0.29 eV, so the permittivity is a rough one, from a coarse k-mesh that avoids the points of high symmetry.", "An electron that might trap itself beside it wasn't sought. Only the nearest neighbours are listed, so longer bonds may be left out.", "The remaining notes are on the crystal's structure and ground state.", "The gap of an oxide of Zn, Cd, In or tetravalent Sn in r²SCAN is often half the real one."], "caution": "Some of these results are doubtful; see the notes after them.", "structure": {"cell": {"a": 5.609, "c": 10.962}, "sites": [["Cd", "8d", 0.1815, 0.25, 0.125], ["O", "4a", 0, 0, 0], ["Se", "4b", 0, 0, 0.5]], "relaxed_in": "r²SCAN", "starting_structure": "a calculated one from the Alexandria database"}, "values": {"stable_charges": null, "transition_levels": null, "formation_energy_with_fermi_level_at_valence_band_top_eV": null, "formation_energy_with_fermi_level_in_mid_gap_eV": null}, "ground_state": {"method": "r²SCAN", "program": "our DFT code", "energy_above_hull_meV_per_atom": 84, "magnetic_order": "none"}, "notes_on_the_results": {"notes": ["The band edges are HSE06's, by our DFT code, 0.8 eV apart. Aligned by the mean electrostatic potential, HSE06's valence-band top lies 0.36 eV below r²SCAN's, and its conduction-band bottom 0.19 eV above r²SCAN's, whose gap is 0.28 eV with the supercell's settings. Unless it is said below, a deep level stays put while those edges move, so its depth changes by that edge's shift.", "The defect's levels aren't settled, since at a charge of +2 the whole cell rearranged. Started from the same rearrangement, the perfect supercell gains nothing that matters in PBEsol, so the rearrangement is the defect's own, and reaches too far for this cell.", "The study goes on without counting those runs of the defect, so none of the numbers below is settled. That leaves no calculated state at a charge of +2, though one there may be stable. It may lie far lower, so any formation energy below may be far too high, and any charge beyond those that were calculated is a guess. The states that are counted give no level in the gap.", "At a charge of 0, it has 4 Cd at 2.28 Å, where Se had 4 Cd at 2.65 Å.", "Formation energy, not settled: 0.42 eV with the Fermi level in mid-gap (0.42 eV at the valence-band top and 0.42 eV at the conduction-band bottom), under the conditions of growth that favour the defect most, with chemical potentials, counted from the elements at 0 K, of −2.51 eV for O and −1.53 eV for Se, in equilibrium with solid CdO from the Materials Project and solid CdSe from the Materials Project. These energies put the crystal 84 meV per atom above its competing phases of other formulas, so it is taken as level with them, which narrows the chemical potentials' range or fixes them.", "At a charge of +2 at least one starting structure didn't settle, or rearranged the whole cell, and is left out.", "These further numbers aren't settled. A state at a charge of +2 isn't counted, since the whole cell rearranged. If it is counted, then by r²SCAN's own states, at +2 and 0, the uncounted state at a charge of +2 misses being stable by 1.51 eV."]}, "run_times": {"this_property": ["Our DFT code, r²SCAN single point (8 atoms, 75 k-points): 8 s on 4 vCPUs (Intel Xeon Platinum 8375C).", "Our DFT code, HSE06 single point (8 atoms, 5×5×5 k-mesh): 34 s on 16 vCPUs (AMD EPYC).", "Our DFT code, HSE06 single point with band energies (8 atoms, 5×5×5 k-mesh, bands at 3 k-points): 47 s on 16 vCPUs (AMD EPYC).", "Our DFT code, r²SCAN single point with band energies (8 atoms, 5×5×5 k-mesh, bands at 4 k-points): 7 s on 4 vCPUs (AMD EPYC).", "Our DFT code, r²SCAN DFPT permittivity and Born charges with their ground state (8 atoms, 75 k-points): 7.1 min on 4 vCPUs (Intel Xeon 6975P-C).", "Our DFT code, r²SCAN DFPT Γ-point phonons with their ground state (8 atoms, 75 k-points): 57 min on 4 vCPUs (Intel Xeon Platinum 8375C).", "pydefect, finite-size charge corrections, 14 runs: 2 to 3 s each on 4 vCPUs, summing to 29 s.", "Its runs, timed or not, include those on the perfect crystal, and any on an element, but not those behind its hull of competing phases."]}}